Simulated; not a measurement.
{"material": "amorphous As₁₃Sb₁₀Te₅₃Se₂₄", "nominal_atomic_percent": {"As": 13.0, "Sb": 10.0, "Se": 24.0, "Te": 53.0}, "how_its_cells_were_made": "A learned potential (a NEP) cooled 6 melts of about 100 atoms (starting temperature 1200 K) at 0.7 K/ps, under 0.3 GPa, and another, PET-MAD, annealed them. VASP, in r²SCAN+rVV10 without spin, then relaxed each glass's atoms and volume at 0 K. The melts were cooled under a load, which was chosen to bring six trial glasses near their measured densities. So fast a quench leaves more disorder than a real glass has, and the composition may really crystallise or unmix.", "cells": 6, "density": {"method": "The volume that VASP's r²SCAN+rVV10 gave after the learned potential's quench.", "known_error": "It was about 4% under the measured density in 32 chalcogenide glasses and films.", "g_per_cm3": 5.41}, "thermal_conductivity": {"method": "Calculated by the harmonic theory of Allen and Feldman, in r²SCAN+rVV10 without spin, by our plane-wave PAW DFT code. That relaxed each cell's atoms again at its volume, to 0.003 eV/Å, and found its force constants by perturbation theory, at 300 eV and Γ. They were interpolated to 4×4×4 wavevectors, with the long-ranged forces of the Born charges. Those forces are left out in cells 1, 2, 3, 4 and 5, and the levels there are smeared by 0.05 eV. A mode's diffusivity sums its couplings to the others by the heat flux, and we gave that sum's delta function a Gaussian's standard deviation of 0.27 to 0.3 meV, which is four spacings of the lower half of the modes. The modes have Bose–Einstein statistics, and the structure is frozen at every temperature. Anharmonicity, the long free paths of sound waves, any electrons' heat and a film's interfaces are left out.", "known_error": "It usually reads low, and it failed its check on changes. For about 35 chalcogenide glasses and films at room temperature, it gave a median of about 0.75 of the measured value, and 0.6 to 1.15 for eight in ten. Most bulk selenides read about 0.7, as did Ge₂Sb₂Te₅, the best-measured film, while one laboratory's films and two Te-rich glasses mostly read high. It followed the changes among bulk Ge–Ga–Se glasses, but among like tellurides it did worse than assuming none. Other temperatures are unchecked, and many such glasses soften or crystallise below 600 K.", "numerical_tests": "In tests on about ten chalcogenide cells, another k-point moved the value at 300 K by up to 4%, and the recommended 500 eV by about 1% at most. Leaving out the Born charges' forces lowered it by 2 to 6%. VASP's force constants, with our own sum, gave 7% more in one cell. Twice the atoms moved GeSe₂'s by −1 ± 3%.", "cautions": ["Some of these results are doubtful; see the notes after them."], "at_300_k_w_per_m_k": 0.142, "its_standard_error_over_the_cells": 0.005, "by_cell_at_300_k_w_per_m_k": {"1": 0.133, "2": 0.124, "3": 0.152, "4": 0.142, "5": 0.16, "6": 0.14}, "thermal_diffusivity_at_300_k_mm2_per_s": 0.117, "by_temperature_w_per_m_k": {"100 K": 0.134, "150 K": 0.139, "200 K": 0.14, "250 K": 0.141, "300 K": 0.142, "400 K": 0.142, "500 K": 0.143, "600 K": 0.143}, "notes_on_the_results": {"cautions": ["In cells 1, 5 and 6, some interpolated modes away from Γ are imaginary, and are left out.", "In cell 6, halving or doubling the Gaussian changes the value at 300 K by 10%.", "In cell 6, halving or doubling the Gaussian changes the value at 100 K by 12%.", "Cell 1: Its response to a field was very uneven, or off by over 10% by the program's estimate, so it was run again without the field."]}}, "minimum_thermal_conductivity": {"method": "Cahill and Pohl's formula, for comparison, with the speeds of sound from Voigt's averages of VASP's r²SCAN+rVV10 elastic constants. For those a learned potential proposed how the ions follow a strain.", "known_error": "It reads high. For about 35 chalcogenides, the value at 300 K was a median 1.3 times the measured one, and 1.1 to 2.1 for eight in ten. Such cells' Young's moduli average about 14% under the measured ones, so the speeds are probably a little low.", "longitudinal_and_transverse_speeds_km_per_s": [2.15, 1.13], "at_300_k_w_per_m_k": 0.23, "at_high_temperature_w_per_m_k": 0.24}, "thermodynamics": {"method": "Our harmonic sums over the same r²SCAN+rVV10 modes of our DFT code, at constant volume.", "known_error": "They weren't checked against measurements. They leave out anharmonicity, expansion, the glass transition and the configurational entropy.", "heat_capacity_j_per_g_k": {"100 K": 0.185, "150 K": 0.207, "200 K": 0.216, "250 K": 0.221, "300 K": 0.223, "400 K": 0.226, "500 K": 0.227, "600 K": 0.228}, "vibrational_entropy_at_300_k_j_per_k_and_mole_of_atoms": 48.3, "zero_point_energy_mev_per_atom": 19.3}, "vibrations": {"method": "Our sums over the same harmonic r²SCAN+rVV10 modes and Allen–Feldman diffusivities of our DFT code, with the cells pooled. A participation ratio is 1 where all atoms share a mode's energy equally.", "known_error": "They weren't checked against measurements. In four cells of various glasses, VASP's wavenumbers agreed within about 5 cm⁻¹ (root mean square). So small a cell describes the lowest band poorly, and overstates a localised mode's participation ratio.", "columns": ["per cent of the modes", "their mean diffusivity in mm²/s", "per cent of the conductivity at 300 K", "their mean participation ratio at Γ", "per cent of the infrared intensity at Γ, by the Born charges of cell 6"], "by_wavenumber_per_cm": {"0 to 20": [3.9, 0.489, 16.9, 0.42, 1.3], "20 to 40": [12.5, 0.256, 27.9, 0.48, 4.9], "40 to 60": [15.2, 0.171, 22.9, 0.46, 7.4], "60 to 80": [14.1, 0.119, 14.7, 0.43, 10.3], "80 to 100": [10.8, 0.084, 7.9, 0.33, 11.9], "100 to 120": [6.9, 0.051, 3.1, 0.2, 8.0], "120 to 140": [6.1, 0.038, 2.0, 0.16, 13.3], "140 to 160": [7.2, 0.033, 2.0, 0.15, 11.4], "160 to 180": [7.5, 0.024, 1.5, 0.13, 10.7], "180 to 200": [5.9, 0.015, 0.7, 0.09, 8.0], "200 to 220": [4.7, 0.01, 0.4, 0.07, 4.1], "220 to 240": [2.3, 0.005, 0.1, 0.05, 5.5], "240 to 260": [2.1, 0.002, 0.0, 0.04, 2.0], "260 to 280": [0.6, 0.0, 0.0, 0.03, 1.1], "280 to 300": [0.1, 0.0, 0.0, 0.02, 0.0]}}, "run_times": ["r²SCAN+rVV10 relaxation, perturbation theory with a field and Allen–Feldman sums in our DFT code, 2 runs (96 to 104 atoms): 1,289 to 4,508 s each on 16 vCPUs (AMD EPYC).", "r²SCAN+rVV10 relaxation, perturbation theory and Allen–Feldman sums in our DFT code, 5 runs (96 to 104 atoms): 926 to 3,472 s each on 16 vCPUs (AMD EPYC)."]}